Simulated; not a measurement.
{"formula": "C4H4Br4O4Pb3", "space_group": "Pbcn", "property": "electric field gradients and quadrupole couplings", "method": {"name": "r²SCAN+rVV10", "program": "dft", "known_error": "In our tests on 74 crystals, 83 quadrupole couplings of various elements lay typically 10% from the measured ones, and within 25% four times in five, though small ones can be far off."}, "notes": ["The gradients are for atoms at rest. Vzz is the tensor's principal value of largest size. A coupling is the size of eQVzz/h, for the isotope's tabulated quadrupole moment Q (Stone, IAEA, INDC(NDS)-0833, 2021). A site's number counts its element's sites in the structure's order.", "Spin–orbit coupling is left out, which can move the gradients at and beside Pb. In our tests it moved some heavy elements' by next to nothing, and Bi's in Bi₂Se₃ by over half.", "We haven't compared a gradient at Pb1 and Pb2 with measurement, so the known error doesn't cover it.", "Our tests had no ²H. Where water or a CH₃, NH₃ or NH₄ group turns, a measured coupling is an average, and can be far smaller.", "The remaining notes are on the crystal's structure and ground state.", "The gap in r²SCAN+rVV10 is typically 20 to 30% too narrow, by our tests.", "With spin–orbit coupling a gap in r²SCAN+rVV10 is usually too narrow, so it needn't be nearer the real one than the gap without."], "caution": "Some of these results are doubtful; see the notes after them.", "structure": {"cell": {"a": 8.142, "b": 14.698, "c": 10.666}, "sites": [["Pb", "4c", 0, 0.015, 0.25], ["Pb", "8d", 0.1343, 0.2489, 0.5583], ["H", "8d", 0.0811, 0.4658, 0.3798], ["H", "8d", 0.0918, 0.4672, 0.6625], ["C", "8d", 0.0266, 0.4693, 0.1809], ["C", "8d", 0.1396, 0.3912, 0.152], ["O", "8d", 0.0838, 0.3191, 0.1044], ["O", "8d", 0.2077, 0.1014, 0.6758], ["Br", "8d", 0.1363, 0.0963, 0.989], ["Br", "8d", 0.2378, 0.3337, 0.8234]], "relaxed_in": "r²SCAN+rVV10", "starting_structure": "a measured one from the Crystallography Open Database"}, "values": {"sites": {"Pb1": {"Vzz_1e21_V_per_m2": -4.71, "asymmetry": 0.2}, "Pb2": {"Vzz_1e21_V_per_m2": -5.31, "asymmetry": 0.47}, "H1": {"Vzz_1e21_V_per_m2": 2.7, "asymmetry": 0.03, "isotope": "2H", "quadrupole_coupling_size_MHz": 0.186, "highest_NQR_line_MHz": 0.141}, "H2": {"Vzz_1e21_V_per_m2": 2.75, "asymmetry": 0.02, "isotope": "2H", "quadrupole_coupling_size_MHz": 0.19, "highest_NQR_line_MHz": 0.143}, "C1": {"Vzz_1e21_V_per_m2": -1.31, "asymmetry": 0.63}, "C2": {"Vzz_1e21_V_per_m2": 4.07, "asymmetry": 0.53}, "O1": {"Vzz_1e21_V_per_m2": -10.5, "asymmetry": 0.76, "isotope": "17O", "quadrupole_coupling_size_MHz": 6.52, "highest_NQR_line_MHz": 1.79}, "O2": {"Vzz_1e21_V_per_m2": 9.85, "asymmetry": 0.92, "isotope": "17O", "quadrupole_coupling_size_MHz": 6.1, "highest_NQR_line_MHz": 1.63}, "Br1": {"Vzz_1e21_V_per_m2": 7.39, "asymmetry": 0.4, "Vzz_axis": "at 87° to the line to its nearest atom, an H", "isotope": "79Br", "quadrupole_coupling_size_MHz": 55.2, "highest_NQR_line_MHz": 28.3}, "Br2": {"Vzz_1e21_V_per_m2": -14.8, "asymmetry": 0.48, "Vzz_axis": "at 64° to the line to its nearest atom, an H", "isotope": "79Br", "quadrupole_coupling_size_MHz": 110, "highest_NQR_line_MHz": 57.3}}}, "ground_state": {"method": "r²SCAN+rVV10", "program": "dft", "energy_above_hull_meV_per_atom": 74, "magnetic_order": "none"}, "notes_on_the_results": {"notes": ["By Löwdin's projections, Br1's p orbital along the axis of Vzz holds 1.75 electrons, and the two across it 1.83 each on average; Br2's p orbital along the axis of Vzz holds 1.91 electrons, and the two across it 1.76 each on average. These counts move charge from anions to cations, so they compare only between sites with like neighbours, and to about 0.03 electron. In our tests an imbalance of under 0.2 electron followed the gradient poorly.", "Where the asymmetry is near 1, Vzz's sign and axis say little.", "The remaining notes are on the crystal's structure and ground state.", "The ground state's band edges weren't searched for again with spin–orbit coupling, so its gap with that may be too wide."]}, "run_times": {"this_property": ["r²SCAN+rVV10 single point with electric field gradients (76 atoms, 36 k-points): 43 s on 16 vCPUs (AMD EPYC).", "r²SCAN+rVV10 single point (76 atoms, 36 k-points): 68 s on 16 vCPUs (AMD EPYC).", "Together these used 30 vCPU-minutes."]}}